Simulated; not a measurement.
{"formula": "Ag2CuFeO4", "space_group": "P2/m", "property": "magnetic ground state among collinear orders", "method": {"name": "r²SCAN+U (U = 2.5 eV on Fe)", "program": "dft", "known_error": "On oxides and halides with a U in our tests, it told rightly whether a magnet has a net moment or is an antiferromagnet in 158 of 184, missed measured ordered moments by 0.3 μB on average, and gave an order to 10 of 11 that really have none. Its competing phases and elements may have used one too. Put on one zero, their energies agreed within 0.13 meV per atom in nine of ten, but about one magnetic run in fifty ended in another state."}, "notes": ["The moments are spins alone, and a site's is that within a sphere whose radius is about 0.4 of its atom's shortest bond.", "A label such as O1 counts that element's sites, in the structure's order.", "r²SCAN binds monovalent Cu in oxides too weakly against divalent Cu and the metal, by about 0.1 eV for each Cu atom in our test against measurement. So it makes Cu₂O unstable against CuO and Cu, though the real one is stable."], "caution": "Some of these results are doubtful; see the notes after them.", "values": {"magnetic_order": "antiferromagnetic", "kind_of_order_is_decided_in_this_method": true, "net_moment_μB_per_formula_unit": 0.0, "site_moments_μB": {"Cu": [0.96, -0.96], "Fe": [3.99, -3.99], "O1": [0.36, -0.36, 0.1, -0.1], "O2": [0.31, -0.31, 0.14, -0.14]}, "list_of_orders": [{"order": "the ground state's order (spins opposed in 1/4 of the Cu–Fe pairs at 3.00 Å, half of the Cu–Cu pairs at 5.18 Å and none at 6.43 Å)", "energy_meV_per_magnetic_atom": -15.0}, {"order": "spins opposed in none of the Cu–Fe pairs at 3.00 Å, none of the Cu–Cu pairs at 5.18 Å and all at 6.43 Å", "energy_meV_per_magnetic_atom": -10.4}, {"order": "parallel spins", "energy_meV_per_magnetic_atom": 0}, {"order": "Cu opposed to Fe (spins opposed in all of the Cu–Fe pairs at 3.00 Å, none of the Cu–Cu pairs at 5.18 Å and none at 6.43 Å)", "energy_meV_per_magnetic_atom": 6.3}]}, "structure": {"cell": {"a": 5.185, "b": 3.009, "c": 6.427, "beta": 105.42}, "sites": [["Ag", "1a", 0, 0, 0], ["Ag", "1e", 0.5, 0.5, 0], ["Cu", "1f", 0, 0.5, 0.5], ["Fe", "1g", 0.5, 0, 0.5], ["O", "2m", 0.1076, 0, 0.335], ["O", "2n", 0.3858, 0.5, 0.6654]], "relaxed_in": "r²SCAN+U (U = 2.5 eV on Fe)", "starting_structure": "a calculated one, made by putting other elements into a structure from the Materials Project or the Crystallography Open Database and relaxing it with the learned potential PET-OMat"}, "ground_state": {"method": "r²SCAN+U", "program": "dft", "energy_above_hull_meV_per_atom": 8}, "notes_on_the_results": {"notes": ["By their coarse meshes of k-points, the list's energies can be several meV off.", "Spins are opposed in 1/4 of the Cu–Fe pairs at 3.00 Å and in half of the Cu–Cu pairs at 3.01 Å. The spins form (110) layers 2.6 Å apart, two up and two down.", "This is the lowest state found from 14 collinear starts. The list's distances and energies, per Cu or Fe atom, are from rougher runs with fewer k-points, on the structure relaxed from parallel spins. With the two compared states relaxed and with the full k-points, this state lies 16.3 meV per Cu or Fe atom below parallel spins. The list leaves out further states, from +1.0 up. In the list, the states at 0 and +6.3 are metals.", "In its magnetic order, a distortion shifts atoms by up to 0.01 Å, which is averaged out in the structure that is given.", "The electrons with a U may settle in several states, and this is the lowest that a search found in this cell.", "The crystal has moments on Cu, which has no U, and in our tests on such compounds the gap in r²SCAN+U was typically a third of HSE06's."]}}